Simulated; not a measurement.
{"material": "ZrB₂ on O-terminated diamond(001)", "family": "contacts to diamond", "design": {"semiconductor": "diamond", "face": "(001)", "contact": "ZrB2", "termination": "O"}, "name": "ZrB₂ on O-terminated diamond(001)", "semiconductor": "diamond", "semiconductor_face": "(001)", "contact": "ZrB2", "contact_structure": "AlB₂ type", "contact_space_group": "P6/mmm", "spin": "none, so any magnetic order is left out", "terminating_element": "O", "segregated_element": null, "method": "Periodic cells of alternating semiconductor and contact, each with two interfaces and its own orientation of the contact, which takes the strain. The learned potential PET-MAD chose each cell's endings and arrangement. Our DFT code then relaxed all but the semiconductor's middle in r²SCAN (PAW, 480 eV). A barrier joins r²SCAN's Fermi level to the bulk's HSE06 band edges through the electrostatic potential in that middle, with spin–orbit coupling in the valence edge. It and the interface energy are means of the cell's two interfaces. The interface energy is against the bulk semiconductor and the strained contact, whose strain energy is the learned potential's, at the chemical potentials given, which are in the middle of any range that is left free, and against the pure element for any added atoms. That with no reservoir has each cell at the potentials that favour it least, of those that the two crystals allow. A relaxation has settled once its forces are under 0.12 eV/Å and the next step promises under 0.03 eV, or once they are under 0.35 eV/Å and two steps have gained under 0.03 eV.", "check_against_measurements": {"summary": "This method failed its comparison with measurements on such contacts. Against published hole barriers of 38 contacts on bare or terminated diamond, it was 0.62 eV off (root mean square), and 0.31 eV too high on average. The difference between two contacts or terminations was 0.66 eV off, which ties with the 0.67 eV of predicting none. Compounds and interface energies are unchecked. That comparison came before terminated faces were made to keep their order, and a rerun of most of those cases was no better. The calculated gap is 5.30 eV, against a measured 5.47 (as quoted by Baumann and Nemanich, Journal of Applied Physics 83, 2072, 1998). So these values are this method's, and aren't known to be a real contact's.", "properties": {}}, "notes": ["with one cell, the barrier is that of the arrangement found, and another search could give a different one", "the interface energy includes the added atoms' binding, against their own gas or crystal, so it can be negative", "every interface is clean and at 0 K; the search lets the outer 3 to 4 Å of each crystal mix, which for a reactive metal can take up most or all of the contact, as that may be only 11 Å thick", "the search is short and can miss the lowest arrangement, and the barriers have no image lowering or band bending", "the k-mesh is shifted to leave out the zone's centre, so states at a band's very edge aren't sampled; a negative barrier means that the Fermi level lies in the band, and its size is rough", "VASP supplied the band edges' small steps from the k-mesh to the true extrema, and the spin–orbit shift", "each face has one terminating atom for each of its outer atoms, and the search favoured arrangements that keep that layer on it under the contact"], "electron_barrier_eV": 3.12, "hole_barrier_eV": 2.18, "hse06_band_gap_eV": 5.3, "interface_energy_J_per_m2": -3.05, "interface_energy_with_no_reservoir_J_per_m2": -1.92, "values_are": "means over the cells", "cells_without_a_result": 0, "barrier_standard_error_eV": 0.52, "barrier_standard_error_is": "from the 0.52 eV by which such a contact's cells usually scatter", "chemical_potentials_against_the_elements_eV": {"C": 0.0, "Zr": -1.6, "B": -0.8}, "cells": [{"contact_face": "(10-10)", "contact_strains_percent": [6.6, -4.9], "area_angstrom2": 57.1, "formula": "C180B40O18Zr25", "electron_barrier_eV": 3.12, "hole_barrier_eV": 2.18, "interface_energy_J_per_m2": -3.05, "k_mesh": [4, 4, 1], "largest_force_eV_per_angstrom": 0.291, "relaxation_settled": true, "thickest_mixed_layer_angstrom": 0.0, "contact_atoms": 65, "contact_atoms_over_3.6_angstrom_from_the_semiconductors": 55, "structure_from_the_learned_potential": {"lattice_angstrom": [[7.553, 0.0, 0.0], [0.0, 7.553, 0.0], [1.024, -0.657, 33.794]], "species": ["Zr", "Zr", "Zr", "Zr", "Zr", "B", "B", "B", "B", "B", "B", "B", "B", "B", "B", "Zr", "Zr", "Zr", "Zr", "Zr", "O", "O", "O", "O", "O", "O", "O", "O", "O", "C", "C", "C", "C", "C", "C", "C", "C", "C", "C", "C", "C", "C", "C", "C", "C", "C", "C", "C", "C", "C", "C", "C", "C", "C", "C", "C", "C", "C", "C", "C", "C", "C", "C", "C", "C", "C", "C", "C", "C", "C", "C", "C", "C", "C", "C", "C", "C", "C", "C", "C", "C", "C", "C", "C", "C", "C", "C", "C", "C", "C", "C", "C", "C", "C", "C", "C", "C", "C", "C", "C", "C", "C", "C", "C", "C", "C", "C", "C", "C", "C", "C", "C", "C", "C", "C", "C", "C", "C", "C", "C", "C", "C", "C", "C", "C", "C", "C", "C", "C", "C", "C", "C", "C", "C", "C", "C", "C", "C", "C", "C", "C", "C", "C", "C", "C", "C", "C", "C", "C", "C", "C", "C", "C", "C", "C", "C", "C", "C", "C", "C", "C", "C", "C", "C", "C", "C", "C", "C", "C", "C", "C", "C", "C", "C", "C", "C", "C", "C", "C", "C", "C", "C", "C", "C", "C", "C", "C", "C", "C", "C", "C", "C", "C", "C", "C", "C", "C", "C", "C", "C", "C", "C", "C", "C", "C", "C", "C", "C", "C", "O", "O", "O", "O", "O", "O", "O", "O", "O", "Zr", "Zr", "Zr", "Zr", "Zr", "B", "B", "B", "B", "B", "B", "B", "B", "B", "B", "Zr", "Zr", "Zr", "Zr", "Zr", "B", "B", "B", "B", "B", "B", "B", "B", "B", "B", "Zr", "Zr", "Zr", "Zr", "Zr", "B", "B", "B", "B", "B", "B", "B", "B", "B", "B"], "cartesian_positions_angstrom": [[6.167, 6.666, -15.464], [3.138, 5.169, -15.452], [1.652, 0.639, -15.448], [4.668, 2.137, -15.448], [0.12, 3.658, -15.447], [6.928, 1.396, -14.547], [5.417, 4.393, -14.539], [2.394, 2.913, -14.53], [0.871, 5.928, -14.526], [3.919, 7.425, -14.494], [3.905, 3.651, -13.718], [5.445, 0.601, -13.707], [0.916, 2.167, -13.703], [6.878, 5.167, -13.673], [2.396, 6.695, -13.628], [0.158, 7.54, -12.651], [4.6, 5.755, -12.622], [1.541, 4.385, -12.553], [3.214, 1.488, -12.525], [6.193, 2.857, -12.443], [2.599, 3.286, -11.155], [4.891, 1.577, -11.134], [7.414, 1.322, -11.072], [0.06, 3.792, -11.047], [5.09, 4.062, -10.969], [0.057, 6.331, -10.951], [2.611, 5.688, -10.903], [5.094, 6.775, -10.871], [2.438, 0.787, -10.764], [2.55, 6.2, -9.786], [2.522, 3.182, -9.78], [4.986, 1.806, -9.777], [7.523, 1.704, -9.748], [0.013, 3.339, -9.738], [0.033, 6.297, -9.723], [5.038, 3.449, -9.704], [5.065, 6.385, -9.703], [2.492, 1.57, -9.622], [1.289, 6.29, -8.945], [3.788, 6.306, -8.94], [1.266, 3.656, -8.934], [6.269, 1.375, -8.933], [6.318, 6.288, -8.93], [3.769, 3.681, -8.909], [6.299, 3.707, -8.886], [3.774, 1.359, -8.861], [1.234, 1.333, -8.858], [1.276, 4.982, -8.061], [3.768, 4.997, -8.055], [6.303, 5.006, -8.039], [6.296, 0.054, -8.051], [3.793, 0.04, -8.039], [1.26, 0.029, -8.038], [6.286, 2.526, -7.931], [1.246, 2.515, -7.916], [3.777, 2.527, -7.906], [2.522, 5.022, -7.151], [5.038, 5.018, -7.142], [7.56, 5.02, -7.148], [2.524, 0.014, -7.138], [5.042, 0.017, -7.139], [7.556, 0.007, -7.143], [5.037, 2.524, -7.058], [2.511, 2.517, -7.054], [7.547, 2.523, -7.064], [2.521, 6.296, -6.256], [5.038, 6.294, -6.261], [-0.0, 6.29, -6.259], [5.045, 1.258, -6.207], [5.034, 3.781, -6.206], [2.516, 3.784, -6.215], [7.559, 3.783, -6.214], [7.553, 1.256, -6.216], [2.517, 1.251, -6.206], [3.781, 6.294, -5.354], [6.293, 6.288, -5.356], [1.259, 6.294, -5.356], [1.261, 3.786, -5.329], [6.298, 3.788, -5.332], [3.781, 1.249, -5.33], [1.256, 1.249, -5.328], [3.773, 3.785, -5.328], [6.301, 1.249, -5.325], [3.777, 7.551, -4.451], [6.295, 7.547, -4.452], [1.258, 7.548, -4.451], [3.776, 5.039, -4.45], [1.258, 5.038, -4.45], [6.294, 5.036, -4.448], [6.296, 2.52, -4.446], [3.775, 2.515, -4.446], [1.26, 2.517, -4.446], [0.0, 0.0, -3.561], [0.0, 2.518, -3.561], [0.0, 5.036, -3.561], [2.518, 0.0, -3.561], [2.518, 2.518, -3.561], [2.518, 5.036, -3.561], [5.036, 0.0, -3.561], [5.036, 2.518, -3.561], [5.036, 5.036, -3.561], [0.0, 1.259, -2.67], [0.0, 3.777, -2.67], [0.0, 6.294, -2.67], [2.518, 1.259, -2.67], [2.518, 3.777, -2.67], [2.518, 6.294, -2.67], [5.036, 1.259, -2.67], [5.036, 3.777, -2.67], [5.036, 6.294, -2.67], [1.259, 6.294, -1.78], [1.259, 1.259, -1.78], [1.259, 3.777, -1.78], [3.777, 6.294, -1.78], [3.777, 1.259, -1.78], [3.777, 3.777, -1.78], [6.294, 6.294, -1.78], [6.294, 1.259, -1.78], [6.294, 3.777, -1.78], [1.259, 7.553, -0.89], [1.259, 2.518, -0.89], [1.259, 5.036, -0.89], [3.777, 7.553, -0.89], [3.777, 2.518, -0.89], [3.777, 5.036, -0.89], [6.294, 7.553, -0.89], [6.294, 2.518, -0.89], [6.294, 5.036, -0.89], [2.518, 5.036, 0.0], [2.518, 0.0, 0.0], [2.518, 2.518, 0.0], [5.036, 5.036, 0.0], [5.036, 0.0, 0.0], [5.036, 2.518, 0.0], [7.553, 5.036, 0.0], [7.553, 0.0, 0.0], [7.553, 2.518, 0.0], [2.518, 6.294, 0.89], [2.518, 1.259, 0.89], [2.518, 3.777, 0.89], [5.036, 6.294, 0.89], [5.036, 1.259, 0.89], [5.036, 3.777, 0.89], [7.553, 6.294, 0.89], [7.553, 1.259, 0.89], [7.553, 3.777, 0.89], [3.777, 3.777, 1.78], [3.777, 6.294, 1.78], [3.777, 1.259, 1.78], [6.294, 3.777, 1.78], [6.294, 6.294, 1.78], [6.294, 1.259, 1.78], [1.259, 3.777, 1.78], [1.259, 6.294, 1.78], [1.259, 1.259, 1.78], [3.777, 5.036, 2.67], [3.777, 7.553, 2.67], [3.777, 2.518, 2.67], [6.294, 5.036, 2.67], [6.294, 7.553, 2.67], [6.294, 2.518, 2.67], [1.259, 5.036, 2.67], [1.259, 7.553, 2.67], [1.259, 2.518, 2.67], [5.036, 2.518, 3.561], [5.036, 5.036, 3.561], [5.036, 0.0, 3.561], [7.553, 2.518, 3.561], [7.553, 5.036, 3.561], [7.553, 0.0, 3.561], [2.518, 2.518, 3.561], [2.518, 5.036, 3.561], [2.518, 0.0, 3.561], [7.558, 6.308, 4.43], [5.043, 6.299, 4.437], [2.502, 6.309, 4.438], [2.529, 1.243, 4.449], [7.563, 1.24, 4.455], [5.016, 1.239, 4.455], [5.033, 3.778, 4.455], [0.003, 3.781, 4.457], [2.508, 3.785, 4.465], [3.766, 6.287, 5.278], [1.311, 1.245, 5.322], [6.349, 6.308, 5.318], [1.205, 6.336, 5.339], [6.242, 1.233, 5.324], [6.293, 3.775, 5.339], [3.764, 3.799, 5.363], [1.258, 3.806, 5.376], [3.787, 1.211, 5.383], [6.299, 2.494, 6.2], [1.269, 2.49, 6.205], [6.279, 5.048, 6.204], [3.753, 5.103, 6.214], [3.798, 2.512, 6.258], [1.264, 0.038, 6.279], [1.242, 5.113, 6.283], [3.8, 7.434, 6.275], [6.304, 7.544, 6.292], [5.016, 5.341, 6.994], [0.01, 2.2, 6.991], [2.532, 2.529, 7.029], [7.5, 5.169, 7.058], [5.068, 2.401, 7.064], [2.531, 7.166, 7.089], [2.484, 5.506, 7.12], [5.077, 6.98, 7.139], [0.017, 0.545, 7.151], [0.012, 2.918, 8.147], [4.972, 4.612, 8.159], [5.098, 1.934, 8.205], [7.418, 5.583, 8.221], [2.574, 2.65, 8.25], [2.585, 0.078, 8.394], [2.367, 5.157, 8.442], [5.118, 7.09, 8.513], [0.043, 0.426, 8.526], [1.219, 6.735, 9.841], [4.096, 0.706, 9.898], [5.696, 5.376, 9.906], [7.169, 2.123, 9.941], [2.687, 3.812, 9.996], [4.924, 3.01, 10.996], [0.405, 4.48, 11.005], [1.884, 1.483, 11.026], [3.455, 6.03, 11.052], [6.431, 7.52, 11.09], [6.441, 3.75, 11.854], [0.399, 0.71, 11.884], [1.912, 5.261, 11.888], [3.413, 2.242, 11.889], [4.927, 6.787, 11.892], [7.204, 6.01, 12.798], [2.658, 7.526, 12.802], [1.148, 2.99, 12.803], [4.182, 4.51, 12.805], [5.674, 1.488, 12.805], [6.442, 3.751, 13.722], [1.911, 5.263, 13.73], [0.4, 0.725, 13.734], [4.929, 6.776, 13.739], [3.417, 2.24, 13.728], [0.398, 4.507, 14.657], [3.419, 6.019, 14.662], [1.907, 1.485, 14.661], [6.438, 7.526, 14.66], [4.928, 2.996, 14.659], [1.153, 6.772, 15.569], [4.173, 0.731, 15.574], [2.663, 3.753, 15.573], [7.193, 2.239, 15.569], [5.682, 5.261, 15.569], [0.395, 4.504, 16.482], [3.418, 6.018, 16.488], [1.91, 1.489, 16.486], [6.442, 7.528, 16.485], [4.93, 2.997, 16.486], [1.906, 5.264, 17.42], [4.928, 6.771, 17.421], [3.419, 2.247, 17.412], [0.403, 0.737, 17.41], [6.437, 3.746, 17.407]]}, "structure_relaxed_in_r2scan": {"lattice_angstrom": [[7.553, 0.0, 0.0], [0.0, 7.553, 0.0], [0.991, -0.649, 33.823]], "species": ["Zr", "Zr", "Zr", "Zr", "Zr", "B", "B", "B", "B", "B", "B", "B", "B", "B", "B", "Zr", "Zr", "Zr", "Zr", "Zr", "O", "O", "O", "O", "O", "O", "O", "O", "O", "C", "C", "C", "C", "C", "C", "C", "C", "C", "C", "C", "C", "C", "C", "C", "C", "C", "C", "C", "C", "C", "C", "C", "C", "C", "C", "C", "C", "C", "C", "C", "C", "C", "C", "C", "C", "C", "C", "C", "C", "C", "C", "C", "C", "C", "C", "C", "C", "C", "C", "C", "C", "C", "C", "C", "C", "C", "C", "C", "C", "C", "C", "C", "C", "C", "C", "C", "C", "C", "C", "C", "C", "C", "C", "C", "C", "C", "C", "C", "C", "C", "C", "C", "C", "C", "C", "C", "C", "C", "C", "C", "C", "C", "C", "C", "C", "C", "C", "C", "C", "C", "C", "C", "C", "C", "C", "C", "C", "C", "C", "C", "C", "C", "C", "C", "C", "C", "C", "C", "C", "C", "C", "C", "C", "C", "C", "C", "C", "C", "C", "C", "C", "C", "C", "C", "C", "C", "C", "C", "C", "C", "C", "C", "C", "C", "C", "C", "C", "C", "C", "C", "C", "C", "C", "C", "C", "C", "C", "C", "C", "C", "C", "C", "C", "C", "C", "C", "C", "C", "C", "C", "C", "C", "C", "C", "C", "C", "C", "C", "C", "O", "O", "O", "O", "O", "O", "O", "O", "O", "Zr", "Zr", "Zr", "Zr", "Zr", "B", "B", "B", "B", "B", "B", "B", "B", "B", "B", "Zr", "Zr", "Zr", "Zr", "Zr", "B", "B", "B", "B", "B", "B", "B", "B", "B", "B", "Zr", "Zr", "Zr", "Zr", "Zr", "B", "B", "B", "B", "B", "B", "B", "B", "B", "B"], "cartesian_positions_angstrom": [[6.192, 6.668, -15.463], [3.164, 5.169, -15.458], [1.675, 0.646, -15.454], [4.688, 2.133, -15.463], [0.15, 3.66, -15.462], [6.946, 1.406, -14.57], [5.437, 4.392, -14.557], [2.416, 2.908, -14.551], [0.899, 5.922, -14.55], [3.943, 7.434, -14.513], [3.914, 3.646, -13.719], [5.46, 0.619, -13.696], [0.93, 2.163, -13.705], [6.916, 5.163, -13.674], [2.426, 6.684, -13.642], [0.176, 7.524, -12.672], [4.618, 5.742, -12.66], [1.55, 4.414, -12.561], [3.245, 1.498, -12.536], [6.238, 2.83, -12.466], [2.604, 3.284, -11.151], [4.912, 1.566, -11.116], [7.432, 1.348, -11.076], [0.057, 3.812, -11.032], [5.092, 4.059, -10.966], [0.044, 6.363, -10.964], [2.593, 5.681, -10.895], [5.062, 6.752, -10.88], [2.458, 0.786, -10.759], [2.539, 6.201, -9.783], [2.527, 3.179, -9.79], [4.994, 1.794, -9.777], [7.526, 1.696, -9.761], [0.017, 3.359, -9.741], [0.017, 6.305, -9.738], [5.044, 3.458, -9.718], [5.052, 6.389, -9.713], [2.494, 1.567, -9.629], [1.272, 6.29, -8.951], [3.783, 6.307, -8.936], [1.271, 3.652, -8.933], [6.275, 1.371, -8.93], [6.309, 6.288, -8.935], [3.768, 3.691, -8.919], [6.304, 3.71, -8.886], [3.778, 1.35, -8.868], [1.231, 1.323, -8.862], [1.277, 4.982, -8.067], [3.764, 5.002, -8.057], [6.302, 5.008, -8.044], [6.292, 0.049, -8.054], [3.782, 0.039, -8.04], [1.25, 0.022, -8.04], [6.29, 2.528, -7.927], [1.247, 2.508, -7.915], [3.776, 2.529, -7.919], [2.518, 5.022, -7.152], [5.035, 5.024, -7.151], [7.56, 5.021, -7.154], [2.515, 0.015, -7.144], [5.035, 0.013, -7.15], [7.55, 0.009, -7.145], [5.034, 2.525, -7.068], [2.515, 2.523, -7.063], [7.547, 2.521, -7.062], [2.518, 6.296, -6.258], [5.036, 6.296, -6.26], [-0.002, 6.292, -6.261], [5.034, 1.256, -6.217], [5.036, 3.786, -6.214], [2.514, 3.786, -6.214], [7.552, 3.785, -6.215], [7.553, 1.252, -6.214], [2.519, 1.256, -6.212], [3.777, 6.295, -5.357], [6.294, 6.29, -5.358], [1.257, 6.298, -5.361], [1.257, 3.788, -5.33], [6.294, 3.789, -5.331], [3.778, 1.254, -5.328], [1.259, 1.253, -5.33], [3.775, 3.787, -5.331], [6.291, 1.252, -5.333], [3.778, 7.551, -4.452], [6.294, 7.55, -4.453], [1.259, 7.551, -4.452], [3.775, 5.041, -4.451], [1.259, 5.044, -4.453], [6.294, 5.039, -4.45], [6.295, 2.52, -4.447], [3.778, 2.521, -4.444], [1.257, 2.52, -4.444], [0.0, 0.0, -3.561], [0.0, 2.518, -3.561], [0.0, 5.036, -3.561], [2.518, 0.0, -3.561], [2.518, 2.518, -3.561], [2.518, 5.036, -3.561], [5.036, 0.0, -3.561], [5.036, 2.518, -3.561], [5.036, 5.036, -3.561], [0.0, 1.259, -2.67], [0.0, 3.777, -2.67], [0.0, 6.294, -2.67], [2.518, 1.259, -2.67], [2.518, 3.777, -2.67], [2.518, 6.294, -2.67], [5.036, 1.259, -2.67], [5.036, 3.777, -2.67], [5.036, 6.294, -2.67], [1.259, 6.294, -1.78], [1.259, 1.259, -1.78], [1.259, 3.777, -1.78], [3.777, 6.294, -1.78], [3.777, 1.259, -1.78], [3.777, 3.777, -1.78], [6.294, 6.294, -1.78], [6.294, 1.259, -1.78], [6.294, 3.777, -1.78], [1.259, 7.553, -0.89], [1.259, 2.518, -0.89], [1.259, 5.036, -0.89], [3.777, 7.553, -0.89], [3.777, 2.518, -0.89], [3.777, 5.036, -0.89], [6.294, 7.553, -0.89], [6.294, 2.518, -0.89], [6.294, 5.036, -0.89], [2.518, 5.036, 0.0], [2.518, 0.0, 0.0], [2.518, 2.518, 0.0], [5.036, 5.036, 0.0], [5.036, 0.0, 0.0], [5.036, 2.518, 0.0], [7.553, 5.036, 0.0], [7.553, 0.0, 0.0], [7.553, 2.518, 0.0], [2.518, 6.294, 0.89], [2.518, 1.259, 0.89], [2.518, 3.777, 0.89], [5.036, 6.294, 0.89], [5.036, 1.259, 0.89], [5.036, 3.777, 0.89], [7.553, 6.294, 0.89], [7.553, 1.259, 0.89], [7.553, 3.777, 0.89], [3.777, 3.777, 1.78], [3.777, 6.294, 1.78], [3.777, 1.259, 1.78], [6.294, 3.777, 1.78], [6.294, 6.294, 1.78], [6.294, 1.259, 1.78], [1.259, 3.777, 1.78], [1.259, 6.294, 1.78], [1.259, 1.259, 1.78], [3.777, 5.036, 2.67], [3.777, 7.553, 2.67], [3.777, 2.518, 2.67], [6.294, 5.036, 2.67], [6.294, 7.553, 2.67], [6.294, 2.518, 2.67], [1.259, 5.036, 2.67], [1.259, 7.553, 2.67], [1.259, 2.518, 2.67], [5.036, 2.518, 3.561], [5.036, 5.036, 3.561], [5.036, 0.0, 3.561], [7.553, 2.518, 3.561], [7.553, 5.036, 3.561], [7.553, 0.0, 3.561], [2.518, 2.518, 3.561], [2.518, 5.036, 3.561], [2.518, 0.0, 3.561], [7.557, 6.304, 4.434], [5.042, 6.301, 4.44], [2.504, 6.305, 4.434], [2.535, 1.246, 4.451], [7.558, 1.242, 4.458], [5.024, 1.24, 4.452], [5.032, 3.781, 4.468], [0.0, 3.782, 4.468], [2.517, 3.784, 4.47], [3.765, 6.297, 5.282], [1.312, 1.249, 5.324], [6.345, 6.311, 5.322], [1.213, 6.335, 5.333], [6.245, 1.22, 5.332], [6.293, 3.771, 5.353], [3.767, 3.797, 5.374], [1.262, 3.791, 5.373], [3.793, 1.21, 5.376], [6.287, 2.482, 6.209], [1.274, 2.486, 6.218], [6.286, 5.049, 6.208], [3.754, 5.106, 6.219], [3.787, 2.504, 6.258], [1.264, 0.035, 6.279], [1.238, 5.104, 6.272], [3.794, 7.45, 6.277], [6.296, 7.537, 6.311], [5.02, 5.337, 7.004], [0.004, 2.204, 7.002], [2.531, 2.526, 7.05], [7.508, 5.187, 7.07], [5.054, 2.397, 7.08], [2.534, 7.185, 7.094], [2.48, 5.491, 7.12], [5.054, 6.988, 7.15], [0.016, 0.534, 7.158], [0.007, 2.916, 8.15], [4.98, 4.624, 8.164], [5.093, 1.943, 8.221], [7.43, 5.609, 8.224], [2.566, 2.669, 8.263], [2.579, 0.09, 8.381], [2.37, 5.186, 8.438], [5.103, 7.107, 8.507], [0.034, 0.414, 8.518], [1.245, 6.717, 9.847], [4.089, 0.728, 9.924], [5.668, 5.409, 9.934], [7.157, 2.125, 9.97], [2.678, 3.798, 10.016], [4.92, 3.01, 10.996], [0.393, 4.504, 10.998], [1.88, 1.498, 11.028], [3.438, 6.049, 11.054], [6.415, 7.532, 11.079], [6.434, 3.761, 11.861], [0.389, 0.721, 11.904], [1.895, 5.287, 11.9], [3.409, 2.252, 11.905], [4.917, 6.8, 11.915], [7.19, 6.025, 12.805], [2.655, 7.541, 12.814], [1.138, 3.0, 12.8], [4.17, 4.528, 12.807], [5.669, 1.502, 12.815], [6.431, 3.768, 13.735], [1.899, 5.278, 13.74], [0.388, 0.736, 13.742], [4.918, 6.786, 13.755], [3.41, 2.253, 13.74], [0.386, 4.52, 14.667], [3.409, 6.032, 14.674], [1.9, 1.497, 14.67], [6.434, 7.54, 14.674], [4.92, 3.009, 14.668], [1.146, 6.784, 15.583], [4.164, 0.744, 15.589], [2.654, 3.767, 15.585], [7.187, 2.252, 15.583], [5.673, 5.272, 15.584], [0.388, 4.518, 16.497], [3.41, 6.033, 16.505], [1.899, 1.498, 16.498], [6.431, 7.542, 16.498], [4.917, 3.007, 16.498], [1.898, 5.276, 17.433], [4.918, 6.784, 17.432], [3.408, 2.256, 17.422], [0.394, 0.746, 17.424], [6.429, 3.757, 17.423]]}}], "notes_on_the_results": {"notes": ["the search could add or remove atoms at the chemical potentials given, as if from a reservoir, and the interface energy includes what that gained; had the two crystals been their only source, with pure elements left over, the same cells would give −1.92 J/m², or less if those elements reacted in turn"]}, "run_times": ["structure search with the learned potential PET-MAD (263 atoms): 2,645 s on 16 vCPUs (AMD EPYC).", "r²SCAN relaxation in our DFT code (263 atoms): 612 s on 16 vCPUs (AMD EPYC).", "r²SCAN single point in our DFT code (263 atoms): 557 s on 16 vCPUs (AMD EPYC)."]}